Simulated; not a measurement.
{"formula": "LaPdAl6", "space_group": "P4/mmm", "property": "optical response and colour of a metal", "method": {"name": "r²SCAN", "program": "dft", "known_error": "In our tests on 21 metals, its reflectance near 633 nm missed the measured one by 4 percentage points in the median, but by 19 to 28 in copper, TiN and AuAl₂, and in an earlier test by 38 in VN."}, "notes": ["The spectrum is that of independent particles, without local fields or spin–orbit coupling. The free electrons' damping isn't calculated, but taken as 0.1 eV. The transitions between bands are smeared by 0.1 eV, and their lifetimes, which would smooth peaks and dips, are left out.", "A reflectance is a flat surface's at normal incidence, and the colour is that of its mirror reflection in daylight. They and ε are means over polarisations. The film is free-standing and has that mean ε, and the sunlight is AM1.5G. The sphere is far smaller than the wavelength, and a value for a range is a mean over photon energy. The dip is the lowest clear local minimum from 390 to 750 nm, and its place is only rough.", "r²SCAN misplaces the f levels of La, so the transitions from or to them are unreliable.", "The lowest plasmon is taken as the first energy at which ε₁ rises through zero with an ε₂ under 2, or under 5 if that zero is sharp. The strongest peak of energy loss can lie far higher. Over 8 eV ε₁ often grazes zero, so the plasmon can be many eV wide, and another zero could have counted. Its energy hasn't been tested against measurement."], "values": {"unscreened_plasma_energy_of_free_electrons_eV": 4.2, "least_unscreened_plasma_energy_over_polarisations_eV": 3.53, "polarisation_of_plasmon_and_onset": "across c", "lowest_plasmon_eV": 14.48, "interband_onset_eV": null, "reflectance_percent": {"450 nm": 57, "550 nm": 57, "633 nm": 57, "650 nm": 57}, "permittivity_at_633_nm": {"ε1": 1.5, "ε2": 26}, "dip_in_reflectance": {"wavelength_nm": 500, "reflectance_percent": 56}, "interband_ε2": {"0.5 eV": 46, "0.75 eV": 36, "1 eV": 34, "1.25 eV": 32, "1.5 eV": 29, "2 eV": 26, "3 eV": 20, "5 eV": 6.0}, "colour_CIELAB": {"L*": 80, "a*": 1, "b*": 0, "C*": 1}, "sunlight_absorbed_by_an_opaque_piece_percent": 40, "daylight_through_a_10_nm_film_percent": 18, "width_of_hyperbolic_range_eV": 0.0, "absorption_of_a_small_sphere_in_water_um2_per_um3": {"400 to 700 nm": 12, "700 to 1350 nm": 4.6}, "mean_interband_ε2_from_800_to_2500_nm": 34}, "structure": {"cell": {"a": 4.326, "c": 8.338}, "sites": [["La", "1a", 0, 0, 0], ["Pd", "1b", 0, 0, 0.5], ["Al", "2h", 0.5, 0.5, 0.1505], ["Al", "4i", 0, 0.5, 0.3349]], "relaxed_in": "r²SCAN", "starting_structure": "a calculated one from the Alexandria database"}, "ground_state": {"method": "r²SCAN", "program": "dft", "energy_above_hull_meV_per_atom": 0, "magnetic_order": "none"}, "notes_on_the_results": {"notes": ["The free electrons' plasma energy is 4.20 eV (4.5 across c and 3.5 along c). The plasmon is given for light polarised across c, where the crystal conducts best. That polarisation's ε₁ first rises through zero at 0.93 eV, but with an ε₂ of 38 that is too damped to count as a plasmon. The lowest zero that is sharp, or has little loss, is the plasmon at 14.48 eV.", "For light polarised across c, the ε₂ of the transitions between bands is already over 1 at 0.3 eV, the lowest energy that is looked at, so no onset is given. A clear window, in which it stays under 1 just above the plasmon, is looked for only where the plasmon lies under 5 eV.", "At 633 nm, by axis, ε is 2.5 + 25i across c and −0.41 + 26i along c. Depending on the polarisation, it reflects 56% across c and 58% along c, a contrast of 2 points.", "The absorption of a small sphere of it in water has no strong, clear peak between 0.5 and 5 eV, but rises to 79 μm² per μm³ by 5 eV. The sphere's plasmon needs ε₁ near −3.5 and a small ε₂.", "From 1.04 eV to 1.44 eV, ε₁ is negative for one polarisation and positive for another, and that is the widest of several such stretches. But to count as hyperbolic it has to be larger in size than ε₂ in both, and no such range is 0.05 eV wide. Within that stretch it comes nearest at 1.32 eV, where ε is −1.3 + 31i across c and 11 + 37i along c."]}, "run_times": {"this_property": ["r²SCAN single point with independent-particle optics (8 atoms, 384 k-points, 63 empty bands, k·p interpolation between the k-points): 6.2 min on 4 vCPUs (AMD EPYC)."]}}